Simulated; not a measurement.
{"formula": "Ba3Ir4Sn4", "space_group": "I-43m", "property": "plasma frequency and Fermi velocity", "method": {"name": "r²SCAN", "program": "The DFT code and BoltzTraP2 26.3.1", "known_error": "In our tests on 28 metals, its plasma frequencies missed the measured ones by 13% in the median and were mostly too high, most of all in the magnets Fe and FeSn, at 1.7 and 2.6 times the measured."}, "notes": ["BoltzTraP2 interpolated the bands from 84 irreducible k-points. The sums over the Fermi surface are at 300 K, without spin–orbit coupling. The plasma frequency is Drude's, unscreened. All electrons are taken to have one mean free path λ, which isn't calculated. Correlations that make electrons heavier are left out."], "structure": {"cell": {"a": 8.247}, "sites": [["Ba", "6b", 0, 0.5, 0.5], ["Ir", "8c", 0.1222, 0.1222, 0.1222], ["Sn", "8c", 0.3069, 0.3069, 0.3069]], "relaxed_in": "r²SCAN", "starting_structure": "a calculated one, made by putting other elements into a structure from the Materials Project or the Crystallography Open Database and relaxing it with the learned potential PET-OMat"}, "values": {"plasma_frequency_eV": 2.46, "rms_fermi_velocity_1e5_m_per_s": 3.07, "resistivity_times_mean_free_path_1e-16_ohm_m2": 26.8}, "ground_state": {"method": "r²SCAN", "program": "dft", "energy_above_hull_meV_per_atom": 0, "magnetic_order": "none"}, "notes_on_the_results": {"notes": ["On their own k-mesh, these sums have 0.63 states per eV and atom at the Fermi level."]}, "run_times": {"this_property": ["r²SCAN single point with band energies, 2 runs (11 atoms, 6×6×6 k-mesh): 19 s (bands at 20 k-points) and 24 s (bands at 35 k-points) on 4 vCPUs (AMD EPYC).", "r²SCAN single point with band energies, 3 runs (11 atoms, 6×6×6 k-mesh): from 14 s (bands at 84 k-points) to 46 s (bands at 320 k-points) on 16 vCPUs (AMD EPYC), summing to 1.8 min.", "BoltzTraP2, band interpolation and Boltzmann transport, 3 runs (11 atoms): from 2 s (4 bands, 20 irreducible k-points) to 2 s (5 bands, 84 irreducible k-points) on 4 vCPUs (AMD EPYC), summing to 6 s.", "Together these used 32 vCPU-minutes."]}}